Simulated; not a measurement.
{"formula": "Cs2LaPaS4", "space_group": "P2/m", "property": "band gap", "method": {"name": "HSE06, without phonons or spin–orbit coupling", "program": "dft", "known_error": "In our tests HSE06 left no gap in two magnets that are measured to have one of about 1 eV or more."}, "notes": ["The calculation keeps the crystal's symmetry, so it could miss a gap that needs orbitals or charges to order, or atoms to pair.", "The remaining notes are on the crystal's structure and ground state.", "Few compounds of Pa have been made, so a missing competing phase is likelier than usual.", "A partly filled 5f shell has several states in r²SCAN, and a calculation can end in one that is up to 0.1 eV per atom above the lowest, with another gap and another ranking of the magnetic orders.", "r²SCAN puts the filled 5f levels of protactinium too high and the empty ones too low, which can close a gap.", "r²SCAN+rVV10 can give a metal moments that are too large, or that the real one lacks, and can choose the wrong order."], "caution": "The crystal's structure or ground state is in some doubt; see the notes after the results.", "values": {"band_gap_eV": 0.0}, "structure": {"cell": {"a": 7.299, "b": 4.189, "c": 8.418, "beta": 106.74}, "sites": [["Cs", "1a", 0, 0, 0], ["Cs", "1e", 0.5, 0.5, 0], ["La", "1f", 0, 0.5, 0.5], ["Pa", "1g", 0.5, 0, 0.5], ["S", "2m", 0.2418, 0, 0.6902], ["S", "2n", 0.2812, 0.5, 0.3128]], "relaxed_in": "r²SCAN+rVV10", "starting_structure": "a calculated one from the Alexandria database"}, "ground_state": {"method": "r²SCAN+rVV10", "program": "dft", "energy_above_hull_meV_per_atom": 32, "band_gap_eV": 0.0, "band_gap_with_spin_orbit_eV": 0.0, "magnetic_order": "antiferromagnetic"}, "notes_on_the_results": {"notes": ["The remaining notes are on the crystal's structure and ground state.", "The ground state's moments on protactinium are the spins alone, without the orbital moments that spin–orbit coupling brings. The real moments on protactinium, and their order, may be quite different, or they may vanish."]}, "run_times": {"this_property": ["HSE06 single point with band energies, 2 runs (16 atoms, 32 k-points, bands at 8 k-points, spin-polarised): 9.0 to 19 min each on 32 vCPUs (Intel Xeon).", "PBEsol+U single point, 4 runs (16 atoms, 6 k-points, spin-polarised): 22 to 84 s each on 4 vCPUs (Intel Xeon), summing to 3.2 min.", "PBEsol+U search for the lowest filling of the orbitals (16 atoms, 6 k-points, spin-polarised, light settings): 4.0 min on 4 vCPUs (Intel Xeon).", "Together these used 16 vCPU-hours."]}}